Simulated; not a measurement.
{"formula": "Na3(CO3)Cl", "space_group": "R-3c", "property": "band gap", "method": {"name": "HSE06, without phonons or spin–orbit coupling, but for the values that name the coupling", "program": "dft"}, "values": {"band_gap_eV": 6.07, "gap_type": "direct", "valence_top_at": "Γ", "conduction_bottom_at": "Γ", "least_direct_gap_eV": 6.07, "band_gap_with_spin_orbit_eV": 6.07}, "structure": {"cell": {"a": 7.81, "c": 12.861}, "sites": [["Na", "18e", 0.3492, 0, 0.25], ["C", "6a", 0, 0, 0.25], ["O", "18e", 0.8344, 0, 0.25], ["Cl", "6b", 0, 0, 0]], "relaxed_in": "r²SCAN", "starting_structure": "a calculated one, made by putting other elements into a structure from the Materials Project or the Crystallography Open Database and relaxing it with the learned potential PET-OMat"}, "ground_state": {"method": "r²SCAN", "program": "dft", "energy_above_hull_meV_per_atom": 17, "band_gap_eV": 4.95, "magnetic_order": "none"}, "notes_on_the_results": {"notes": ["Spin–orbit coupling doesn't change the gap in r²SCAN on this structure, and so is taken not to change HSE06's."], "on_the_method": {"known_error": "In our tests on 19 crystals other than halides to which it gave over 6 eV, HSE06 missed the measured gap, mostly an edge of absorption, by 0.65 eV on average, and was usually too narrow."}}, "run_times": {"this_property": ["HSE06 single point with band energies (16 atoms, 3×3×3 k-mesh, bands at 3 k-points): 11 s on 16 vCPUs (AMD EPYC).", "r²SCAN+SOC single point with band energies (16 atoms, 50 k-points, with a search for the band edges over many further k-points): 12 s on 16 vCPUs (Intel Xeon).", "Together these used 6.1 vCPU-minutes.", "Of these, the runs added for a study of the band edges with spin–orbit coupling (methods run: r²SCAN+SOC) used 3.2 vCPU-minutes.", "A calculation may also rest on runs that weren't added for it."]}}